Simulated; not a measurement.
{"film": "amorphous In₂O₃", "defect": "one added H", "method": "Plane-wave PAW DFT in VASP 6.6.1, with the potentials In_d, Ga_d_GW, Zn, O and H, at 450 eV, in a periodic amorphous cell of about 72 metal atoms, made self-consistent at the one k-point (¼, ¼, ¼). Each run begins with a rough one in PBEsol, which in a charged cell gives a BRMIX warning, as it starts from neutral atoms. Every run is a single point at a structure that r²SCAN relaxed in our DFT code, in a cell that a learned potential had quenched. A defect's structure is a minimum from a search about one site. It needn't be the lowest there, nor its charge the stable one. The cell has one defect for about 100 O, and a uniform background cancels any charge. Its O are matched to the perfect film's by the least movement, which also names any vacant site, and a distance from the defect is from the nearest of that site and its H. r²SCAN and LAK are meta-GGAs, and HSE06 is a screened hybrid. A shift is a core electron's binding energy, as XPS sees it, less its element's mean in the perfect cell. An initial-state shift has no hole, and is that of the depth of r²SCAN's 1s level, for the metals too. A shift with the hole comes from the cost in total energy of taking an electron from one atom's O 1s, In 3d, Ga 2p or Zn 2p shell and out of the cell, while the valence electrons relax, without spin, and the atoms and the other core electrons are held. That cost less the 1s level's depth is set against its mean over eight O, or two atoms of that metal, drawn at random from the perfect cell, and the difference is added to the initial-state shift. A defect's cell is aligned with the perfect one on the levels of the half of the atoms that lie furthest from the defect. The atoms described are any hydroxyl's O, the nearest metal to any H on metal and, where electrons are trapped, the nearby metal or pair of metals whose spheres gain most s electrons in r²SCAN. Beside an H, those must also match the metals that hold the electrons in our DFT code. If that leaves no O or no metal, the most changed one is added, which is that within 4 Å whose 1s level the defect moves most, up or down. In, Ga and Zn count as bonded to O within 2.65, 2.35 and 2.5 Å, and to H within 2.45, 2.2 and 2.25, and H to O within 1.3.", "film's_making": "The film is modelled by 7 cubic, periodic and stoichiometric cells of 180 atoms, with no surface and no hydrogen of their own. A learned potential cooled each from a melt, at 30 K/ps from 1,900 to 700 K, at no pressure. Most compositions were cooled more slowly, but those like this one then tend to crystallise. 5 more of this film's cells were dropped for beginning to crystallise. r²SCAN relaxed the cells to zero pressure, though a cube keeps a shear stress of about 1 GPa, and aged them: it put a vacancy (neutral, and +2) or a proton at each O, or a hydride beside each metal atom, relaxed, undid that and relaxed again, and kept any form that was over 0.04 eV lower with no O–O or metal–metal bond. A wider search can still find lower ones. A sputtered or ALD film isn't made so, and its structure may differ.", "known_errors": "An initial-state shift can have the wrong sign beside a defect: in our first 450 or so defects, r²SCAN's hole added 0.4 to 1.0 eV at a hydroxyl, and took 0.3 to 1.0 eV from a metal with trapped electrons, 0.2 ± 0.1 from a hydride's metal and 0.1 ± 0.2 from an O beside a vacancy. Beside a charged defect that was alone, with no free carriers, the shifts would be roughly 0.2 eV higher for each positive charge and lower for each negative one, which can be 100% of them, and that isn't added. The few drawn atoms leave the zero of the shifts with a hole unsure by about 0.04 eV, or 8% of a shift of 0.5 eV. In five defects' cells, a cutoff of 600 eV or four k-points moved r²SCAN's shifts by at most 0.01 eV, or 2% of their mean size. Between gases, such shifts were within about 5% of those of PySCF with all electrons, though each metal had only two or three gases. No larger cell was tried, and no second code has repeated a film.", "lab_check": "Against hydroxyls' measured O 1s shifts in eight crystalline hydroxides and oxyhydroxides, r²SCAN's were 14% (0.16 eV) off on average, mostly too small, which passes our bar of 25%. LAK's and HSE06's were 12% off. In amorphous InGaZnO₄, ZnGa₂O₄ and ZnAl₂O₄, seven separations of O 1s from a metal's line, less the same in that metal's own oxide, were 92% (0.23 eV) off in r²SCAN, which misses that bar, though the sources themselves scatter by 0.1 to 0.3 eV. The shifts of metal–metal bonds in GaSe and InSe had the right sign and were 33% too small, but are too few for a test. No shift at a vacancy or a hydride was checked.", "series": "XPS shifts: added H atoms in amorphous In₂O₃", "cell": {"name": "cell 3, site 153", "atoms_with_no_defect": "In72 O108", "side_Å": 13.46, "film's_density_g/cm³": 6.77}, "charge": "−1", "hydrogen_is": "a hydroxyl", "atoms_within_4_Å_of_the_defect_or_described_below,_by_their_numbers_in_this_cell,_xyz_in_Å": "H 180: 0.00 0.00 0.00; O 153: 0.81 0.31 -0.49; O 83: -0.95 -0.91 1.01; In 52: 2.28 -0.10 1.32; In 69: -2.23 0.76 1.41; In 26: 0.78 -0.53 -2.62; O 170: -1.17 -1.34 -2.19; In 65: 1.47 2.28 -0.93; In 3: -1.83 -2.24 -0.34; O 168: -2.06 1.45 -1.71; O 155: 1.85 1.88 1.62; O 136: 1.87 -2.12 1.32; In 19: -0.02 -2.19 2.52; O 113: 1.89 -2.21 -1.90; O 106: -0.95 1.47 3.06; In 49: 0.00 2.96 1.97; O 156: 2.50 0.89 -2.47; O 175: -3.74 0.05 0.10; O 126: 1.24 -0.73 3.51; O 178: 3.81 -0.37 -0.21; In 9: 1.55 -3.53 -0.30; O 119: 0.39 3.84 0.05; In 37: -3.04 -0.25 -2.45; O 154: -0.58 -3.76 -1.11; In 12: -2.49 3.16 -0.44", "about_this_form": ["In r²SCAN this form's highest filled level lies over the conduction edge or within 0.3 eV of it, so in a larger cell the band may take its electrons.", "Its H is bonded as at charge +1, and metals nearby trap the two further electrons. Except in Ga-rich films with no In, such forms nearly always lie over their site's form at +1 in HSE06, even with the Fermi level at the conduction edge.", "The film doesn't go back once this defect is undone, so its changes include a lasting rearrangement."], "atoms": [{"line": "O 1s of atom 153", "is": "a hydroxyl's O", "neighbours_(and_how_many_O_each_metal_has)": "In at 2.13 Å (6 O), In at 2.29 Å (6 O), In at 2.36 Å (6 O); H at 0.997 Å", "from_the_defect_Å": 1.0, "in_the_perfect_film": "In at 2.10 Å (6 O), In at 2.18 Å (5 O), In at 2.21 Å (6 O), In at 2.22 Å (6 O)", "moved_from_there_Å": 0.24, "initial-state_shift_in_r²SCAN_eV": 0.8, "of_which_the_change_from_the_perfect_film_eV": 0.61, "shift_with_the_hole_eV": {"r²SCAN": 1.36, "LAK": 1.48, "HSE06": 1.34}}, {"line": "In 3d of atom 69", "is": "a metal with a share of the trapped electrons", "neighbours": "O at 2.12, 2.12, 2.14 and 2.20 Å; nearest metal In at 3.04 Å", "from_the_defect_Å": 2.75, "in_the_perfect_film": "O at 2.04, 2.15, 2.19, 2.21, 2.26 and 2.34 Å; nearest metal In at 3.03 Å", "moved_from_there_Å": 1.73, "s_electrons_gained_in_r²SCAN": 0.09, "initial-state_shift_in_r²SCAN_eV": 0.21, "of_which_the_change_from_the_perfect_film_eV": 0.06, "shift_with_the_hole_eV": {"r²SCAN": -0.37, "LAK": -0.46, "HSE06": -0.43}}, {"line": "In 3d of atom 12", "is": "a metal with a share of the trapped electrons", "neighbours": "O at 2.12, 2.17, 2.20 and 2.26 Å; nearest metal In at 3.04 Å", "from_the_defect_Å": 4.05, "in_the_perfect_film": "O at 2.05, 2.07, 2.11, 2.18 and 2.20 Å; nearest metal In at 3.15 Å", "moved_from_there_Å": 0.24, "s_electrons_gained_in_r²SCAN": 0.08, "initial-state_shift_in_r²SCAN_eV": 0.16, "of_which_the_change_from_the_perfect_film_eV": 0.2, "shift_with_the_hole_eV": {"r²SCAN": -0.5, "LAK": -0.58, "HSE06": -0.58}}], "other_atoms_within_4_Å": {"columns": "the atom (and its neighbours), its distance from the defect in Å, its initial-state shift in r²SCAN, and the change in that from the perfect film, in eV", "rows": ["O 83 (In3) 1.66 0.22 0.53", "In 52 (6 O, was 5 O) 2.63 0.24 -0.03", "In 26 (6 O) 2.79 0.16 0.14", "O 170 (In4) 2.82 0.01 0.15", "In 65 (6 O) 2.87 0.34 0.02", "In 3 (5 O) 2.91 0.23 0.14", "O 168 (In3, was In4) 3.05 -0.42 -0.56", "O 155 (In4) 3.09 0.29 -0.19", "O 136 (In4) 3.12 0.09 -0.12", "In 19 (6 O) 3.34 -0.02 0.09", "O 113 (In3) 3.47 -0.21 0.01", "O 106 (In4) 3.52 -0.05 -0.58", "In 49 (5 O) 3.55 0.15 -0.10", "O 156 (In5, was In4) 3.62 -0.15 0.57", "O 175 (In3, was In4) 3.74 -0.03 0.06", "O 126 (In4, was In3) 3.79 -0.14 0.17", "O 178 (In3) 3.83 -0.35 -0.06", "In 9 (6 O) 3.86 0.03 0.01", "O 119 (In3, was In4) 3.86 0.36 0.34", "In 37 (5 O, was 6 O) 3.91 0.07 0.00", "O 154 (In4) 3.96 0.47 -0.26"]}, "initial-state_shifts_in_r²SCAN_of_the_cell's_107_O_other_than_a_hydroxyl's": {"mean_change_from_the_perfect_film_of_the_13_within_4_Å_eV": 0.0, "greatest_eV": {"here": 0.74, "at_the_same_sites_in_the_perfect_film": 0.77}, "number_over_+0.8_eV": {"here": 0, "at_the_same_sites_in_the_perfect_film": 0}}, "rough_addition_to_the_shifts_beside_the_defect_if_it_were_alone,_with_no_background_or_free_carriers,_as_a_point_charge_in_the_film's_calculated_static_permittivity_eV": -0.16, "mean_seconds_for_one_hole_on_16_vCPUs,_with_the_last_two_starting_from_r²SCAN's_orbitals": {"the start in PBEsol": 284, "r²SCAN": 377, "LAK": 789, "HSE06": 2358}, "run_times": ["r²SCAN ground state, with core levels and field gradients, in VASP, 2 runs (180 to 181 atoms): 461 to 642 s each on 16 vCPUs (AMD EPYC, Intel Xeon).", "single points with a core hole in r²SCAN, then LAK, then HSE06, in VASP, 3 runs (181 atoms): 3,035 to 4,835 s each on 16 vCPUs (AMD EPYC, Intel Xeon).", "LAK ground state, with core levels and field gradients, in VASP (181 atoms): 793 s on 16 vCPUs (Intel Xeon).", "HSE06 ground state, with core levels and field gradients, in VASP (181 atoms): 1,510 s on 16 vCPUs (AMD EPYC)."]}